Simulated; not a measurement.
{"formula": "CsRb2ThI8", "space_group": "P2/m", "property": "relaxed structure and formation energy", "method": {"name": "r²SCAN+rVV10", "program": "our DFT code"}, "notes": ["The values with spin–orbit coupling rest on a further run, with no atom moved. All the others leave it out. In our tests on ThN and ThTe, the coupling raised the formation energy by 0.01 eV per atom in our DFT code, but by 0.06 and 0.03 in VASP.", "The hull is built from a list of measured and predicted phases of these elements, in the same method. Most of those were relaxed by a learned potential and then loosely by DFT, which in a few left the potential's cell as it was.", "In our tests the cohesive energies of Th to Cm missed by up to 1 eV per atom.", "The states at the Fermi level are averaged over about 0.1 eV.", "A label such as I1 counts that element's sites, in the structure's order.", "The formation energy is relative to bcc Cs, bcc Rb, fcc Th and solid I₂.", "Our list of phases has no other structure of this formula, so none was compared.", "Thorium has no stable isotope, so this crystal is radioactive."], "caution": "Some of these results are doubtful; see the notes after them.", "structure": {"cell": {"a": 6.685, "b": 8.184, "c": 10.399, "beta": 108.62}, "sites": [["Cs", "1a", 0, 0, 0], ["Rb", "2n", 0.3457, 0.5, 0.6827], ["Th", "1g", 0.5, 0, 0.5], ["I", "2m", 0.3869, 0, 0.7651], ["I", "2n", 0.2453, 0.5, 0.9991], ["I", "4o", 0.1757, 0.2608, 0.3625]], "relaxed_in": "r²SCAN+rVV10", "before_relaxation": {"source": "a calculated one from the Alexandria database", "space_group": "P-1", "cell": {"a": 6.798, "b": 8.519, "c": 10.881, "alpha": 89.55, "beta": 72.16, "gamma": 89.58}, "sites": [["Cs", "1a", 0, 0, 0], ["Rb", "2i", 0.3346, 0.4908, 0.3124], ["Th", "1b", 0, 0, 0.5], ["I", "2i", 0.181, 0.2511, 0.6346], ["I", "2i", 0.194, 0.7364, 0.6198], ["I", "2i", 0.2473, 0.5001, 0.9982], ["I", "2i", 0.3646, 0.0144, 0.2474]]}}, "values": {"formation_energy_eV_per_atom": -1.479, "energy_above_hull_meV_per_atom": 23, "cohesive_energy_eV_per_atom": 3.18, "band_gap_eV": 0.0, "states_at_fermi_level_per_eV_per_atom": 0.04, "unenhanced_sommerfeld_coefficient_mJ_per_K2_per_mol_of_atoms": 0.1, "density_g_per_cm3": 4.78, "volume_Å3_per_atom": 44.93, "magnetic_order": "none", "formation_energy_with_spin_orbit_eV_per_atom": -1.468, "band_gap_with_spin_orbit_eV": 0.0, "states_at_fermi_level_with_spin_orbit_per_eV_per_atom": 0.05, "dimensions_of_bonding": 3, "is_polar": false, "nearest_neighbours_Å": {"Th–I": 3.05, "I–I": 3.29, "Rb–I": 3.56, "Cs–I": 4.05}, "neighbours": {"Cs": "12 I at 4.05 to 4.41 Å [distorted CsI₁₂ icosahedron]", "Rb": "10 I at 3.56 to 4.17 Å", "Th": "6 I (4 at 3.05 and 2 at 3.08 Å) [ThI₆ octahedron, angles 85 to 95°]", "I1": "1 Th at 3.08 Å, 2 Cs at 4.05 and 4.09 Å and 2 Rb at 4.17 Å", "I2": "2 I at 3.29 and 3.40 Å, 2 Rb at 3.56 Å and 2 Cs at 4.41 Å", "I3": "1 Th at 3.05 Å, 3 Rb (1 at 3.71, 1 at 3.89 and 1 at 3.91 Å) and 1 Cs at 4.16 Å"}, "lowest_mixture_of_other_formulas": [{"formula": "Cs2ThI6", "space_group": "Fm-3m", "share_of_atoms": 0.375, "formation_energy_eV_per_atom": -1.638, "structure_is_from": "OQMD"}, {"formula": "Rb2ThI6", "space_group": "P2_1/c", "share_of_atoms": 0.375, "formation_energy_eV_per_atom": -1.584, "structure_is_from": "Alexandria"}, {"formula": "RbI3", "space_group": "Pnma", "share_of_atoms": 0.167, "formation_energy_eV_per_atom": -0.905, "structure_is_from": "the Materials Project"}, {"formula": "RbI", "space_group": "Fm-3m", "share_of_atoms": 0.083, "formation_energy_eV_per_atom": -1.71, "structure_is_from": "the Materials Project"}], "energy_above_that_mixture_meV_per_atom": 23}, "notes_on_the_results": {"notes": ["DFT reaches this structure both by itself and after a learned potential has taken the relaxation's first steps. No distortion of lower symmetry was looked for, except any that an order of spins or orbitals brings, so the crystal may be unstable against one.", "The crystal's relaxation began in space group P-1 with 12 atoms in the primitive cell, and ended within 0.03 Å of the higher symmetry of space group P2/m.", "No moments survive from a start with parallel spins. The first, coarse run had moments, which died in the relaxation.", "Its Fermi level lies about 1.1 eV below a gap of about 0.9 eV, with 1 hole between them for every 12 atoms.", "In our runs, under 1% of the halogen-rich crystals that began from a measured structure were metals without moments. So the real crystal may distort, split its valences or take moments, and have a gap, though HSE06 seldom opened one in such a metal's own structure."], "on_the_method": {"known_error": "On compounds with a large volume per atom in our tests, it missed measured formation enthalpies by 0.06 eV per atom and volumes by 1.7% on average. Its competing phases and elements may have used any of our builds. Put on one zero, their energies agreed within 0.13 meV per atom in nine of ten, but about one magnetic run in fifty ended in another state."}}, "run_times": {"relaxation_and_ground_state": ["The learned potential PET-MAD, first guess at the structure, which DFT may not use (12 atoms): 9 s on 4 vCPUs (AMD EPYC).", "Our DFT code, r²SCAN+rVV10 single point, 4 runs (12 atoms): from 9 s (48 k-points, light settings) to 21 s (48 k-points, spin-polarised, light settings) on 16 vCPUs (Intel Xeon), summing to 63 s.", "Our DFT code, r²SCAN+rVV10 relaxation, 6 runs (12 atoms): from 51 s (32 k-points, spin-polarised, 6 steps) to 3.9 min (90 k-points, spin-polarised, 9 steps) on 16 vCPUs (Intel Xeon), summing to 13 min.", "Our DFT code, r²SCAN+rVV10 single point with band energies (12 atoms, 96 k-points, bands at 250 k-points): 53 s on 16 vCPUs (Intel Xeon).", "Our DFT code, r²SCAN+rVV10 single point with density of states (12 atoms, 48 k-points, 384-point k-mesh for the density of states): 19 s on 16 vCPUs (Intel Xeon).", "Our DFT code, r²SCAN+rVV10+SOC single point with density of states (12 atoms, 48 k-points, 384-point k-mesh for the density of states): 2.6 min on 16 vCPUs (Intel Xeon).", "Together these used 4.7 vCPU-hours."]}}